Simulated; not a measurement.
{"formula": "RbH", "space_group": "Fm-3m", "property": "doping limits", "method": {"name": "r²SCAN+rVV10 supercells of the charged native defects, at one k-point, corrected for their size, and set against HSE06's band edges", "program": "VASP 6.6.1, with our DFT code for the band edges and the permittivity, and pydefect 0.10.1 for the correction", "known_error": "Where two crystals' limits differed by 0.75 eV or more, the one with the lower value had reached the higher measured carrier density in 26 of 26 p-type pairs, mostly against three oxides, and 36 of 47 n-type ones, and in wide gaps the limits can be too hopeful by 0.7 eV or more."}, "notes": ["A limit is the Fermi level at which the first of these native defects costs nothing, and says nothing of whether a dopant dissolves or is shallow.", "The remaining notes are on the crystal's structure and ground state.", "The gap in r²SCAN+rVV10 is typically 20 to 30% too narrow, by our tests."], "caution": "The crystal's structure or ground state is in some doubt; see the notes after the results.", "values": {"host_band_gap_eV": 3.9, "p_type_limit_above_valence_band_eV": 1.92, "n_type_limit_below_conduction_band_eV": 0.0, "growth_for_these_limits": "the one that needs the least gas"}, "structure": {"cell": {"a": 5.948}, "sites": [["Rb", "4a", 0, 0, 0], ["H", "4b", 0.5, 0.5, 0.5]], "relaxed_in": "r²SCAN+rVV10", "starting_structure": "a measured one, of the deuterated compound, from the Crystallography Open Database"}, "ground_state": {"method": "r²SCAN+rVV10", "program": "our DFT code", "energy_above_hull_meV_per_atom": 0, "magnetic_order": "none"}, "notes_on_the_results": {"notes": ["The limits are from vacancies of Rb and H; interstitial Rb and H; the antisite Rb on H. Net charges are in brackets, with any spin. With its electrons paired, each is taken at its usual charges, or, if it has none, at growing charges of both signs, up to one that is too great for it, and beyond 4 only as far as its ions' full charges lead. Unpaired electrons are tried where one of those states has a level for them. A listed state needn't be the defect's stable one anywhere in the gap, and at a high charge may include carriers that the host traps beside it. The supercell has 54 atoms, and its images lie 12.6 Å apart. There, at one mean-value k-point, away from Γ, VASP relaxed 15 defect structures with PBEsol, and then, with r²SCAN+rVV10, each defect's best at each charge that it held. A relaxation stops, often at its first step in the second functional, once it is predicted to gain under 4 meV more in the first or 8 meV in the second, and that gain is counted. One that runs out of steps may have up to 50 meV left. The size correction (after Kumagai and Oba) uses a static permittivity of 7.2.", "Aligned by the mean electrostatic potential, HSE06's valence-band top lies 0.43 eV below r²SCAN+rVV10's, and its conduction-band bottom 0.26 eV above r²SCAN+rVV10's, whose gap is 3.22 eV with the supercell's settings. The chemical potentials are bounded by the crystal's competing phases, calculated in our DFT code with r²SCAN+rVV10 at 0 K, and by H₂ at 1000 K and 1 bar, with free energies from CODATA and the NIST-JANAF tables. Any lower form of its own formula is ignored.", "p-type limit: 1.92 eV, counted from the valence-band top into the gap. With the Fermi level there, the H vacancy (+) costs nothing. This is with chemical potentials, counted from the elements at 0 K, of 0.00 eV for Rb and −0.56 eV for H, in equilibrium with elemental Rb. By these energies the crystal can't form from H₂ at 1000 K and 1 bar (−0.71 eV for H), so the growth that needs the least of that gas is taken, whether or not it is the best. For p-type doping it is usually the worst.", "In that growth, with the Fermi level at the valence-band top, the formation energies, in the order in which the donors would pin it, are −1.92 eV for the H vacancy (+), −2.52 eV for Rb on H (2+), −0.75 eV for interstitial H (+), −0.71 eV for interstitial Rb (+) and −0.33 eV for Rb on H (+, spin 1/2). Around the H vacancy (+), its 6 nearest Rb (at first 2.97 Å away) move about 0.2 Å outwards.", "n-type limit: 0.00 eV, counted from the conduction-band bottom into the gap, and so inside the band. Only with the Fermi level there would the Rb vacancy (−) cost nothing. In a gap this wide, the error in that edge leaves it open whether n-type doping is hindered. This is in the same growth.", "In that growth, with the Fermi level at the conduction-band bottom, the formation energies, in the order in which the acceptors would pin it, are 0.00 eV for the Rb vacancy (−), 0.49 eV for the H vacancy (−) and 0.52 eV for interstitial H (−). Around the Rb vacancy (−), its 6 nearest H (at first 2.97 Å away) move about 0.25 Å outwards.", "HSE06 often falls short in a gap this wide. DD-RSH-CAM, a hybrid whose exact exchange follows the crystal's screening in r²SCAN, puts the band edges 5.7 eV apart, by our DFT code and without spin–orbit coupling. With its edges in place of HSE06's, the same defects would give a p-type limit of 3.06 eV and an n-type limit of 0.69 eV. In our tests on four oxides and nitrides, published n-type limits lay within about 0.2 eV of DD-RSH-CAM's, and three p-type ones between the two hybrids'.", "Rb on H (4+) and Rb on H (3+) are left out, since each doesn't hold that charge here, and takes electrons from the valence band or from distant atoms. Rb on H (2−) and Rb on H (−) are left out, since each doesn't hold that charge here, and gives electrons to the conduction band or to distant atoms. Whether a defect holds a charge was tested only in PBEsol or r²SCAN, so a state that is left out might be held with the Fermi level between r²SCAN's band edge and HSE06's. The n-type limit lies beyond r²SCAN's own band edge, so such a state could pin the Fermi level sooner.", "The remaining notes are on the crystal's structure and ground state.", "Learned potentials relaxed some other structures of this formula and put them higher, and DFT didn't calculate them, so one may still be lower."]}, "run_times": {"this_property": ["Our DFT code, r²SCAN single point, 2 runs (2 atoms): 3 s (6×6×6 k-mesh) and 4 s (9×9×9 k-mesh) on 4 vCPUs (AMD EPYC).", "Our DFT code, r²SCAN single point with band energies, 2 runs (2 atoms, 6×6×6 k-mesh): 4 s (bands at 47 k-points) and 4 s (bands at 3 k-points) on 4 vCPUs.", "Our DFT code, HSE06 single point with band energies (2 atoms, 5×5×5 k-mesh, bands at 1 k-point): 5 s on 16 vCPUs (AMD EPYC).", "Our DFT code, r²SCAN single point with band energies (2 atoms, 7×7×7 k-mesh, bands at 4 k-points): 4 s on 4 vCPUs (AMD EPYC).", "Our DFT code, r²SCAN DFPT Γ-point phonons, permittivity and Born charges with their ground state (2 atoms, 6×6×6 k-mesh, further k-points of its own for the field's response): 8 s on 4 vCPUs (AMD EPYC).", "pydefect, finite-size charge corrections, 23 runs: 2 to 3 s each on 4 vCPUs (AMD EPYC), summing to 50 s.", "Our DFT code, r²SCAN DFPT permittivity and Born charges with their ground state (2 atoms, 6×6×6 k-mesh, further k-points of its own for the field's response): 5 s on 4 vCPUs (AMD EPYC).", "Our DFT code, RPA@r²SCAN dielectric matrix at one q-point with its ground state (2 atoms, 2×2×2 k-mesh, 472 empty bands, 150 eV screening cutoff): 3 s on 4 vCPUs (AMD EPYC).", "Our DFT code, DD-RSH-CAM single point (2 atoms, 5×5×5 k-mesh): 4 s on 16 vCPUs (AMD EPYC).", "Our DFT code, DD-RSH-CAM's screened stand-in single point with band energies (2 atoms, 5×5×5 k-mesh, bands at 1 k-point): 6 s on 16 vCPUs (AMD EPYC).", "Its runs, timed or not, include those on the perfect crystal, and any on an element, but not those behind its hull of competing phases."]}}